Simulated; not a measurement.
{"formula": "KCu4S3", "space_group": "P4/mmm", "property": "phonon-limited electrical resistivity", "method": {"name": "Harmonic phonons and their coupling to the electrons by linear response in r²SCAN, without spin–orbit coupling, and then the Boltzmann equation, whose result our own script scales to the converged plasma energy", "program": "dft", "known_error": "In our tests it gave 0.35 to 1.6 times the measured resistivities of 37 compounds, and typically 0.85 times."}, "notes": ["The mesh of phonons stands for a supercell 12 Å wide. The electrons' smearing of 0.4 eV, with which the phonons were calculated, can hide a weak charge-density wave. For the sums over the Fermi surface, the phonons and their coupling were interpolated onto a much denser mesh.", "The resistivity that is given without an axis is the inverse of the conductivity's mean over directions, the mean free path is a mean too, and the plasma energy a root mean square.", "In our tests on 20 superconductors, λ in r²SCAN was typically 1.5 times the value inferred from experiment."], "caution": "Some of these results are doubtful; see the notes after them.", "structure": {"cell": {"a": 3.849, "c": 9.335}, "sites": [["K", "1a", 0, 0, 0], ["Cu", "4i", 0, 0.5, 0.3402], ["S", "1b", 0, 0, 0.5], ["S", "2h", 0.5, 0.5, 0.2062]], "relaxed_in": "r²SCAN", "starting_structure": "a calculated one from the Materials Project"}, "values": {"resistivity_300K_microohm_cm": 78, "resistivity_by_axis_300K_microohm_cm": {"a": 57, "c": 310}, "resistivity_rise_300K_percent_per_K": 0.35, "resistivity_77K_microohm_cm": 15, "resistivity_of_8nm_wire_along_best_of_three_axes_300K_microohm_cm": 81, "current_weighted_mean_free_path_300K_nm": 4.0, "drude_lifetime_300K_fs": 13, "electronic_thermal_conductivity_by_wiedemann_franz_300K_W_per_m_K": 9.4, "plasma_energy_eV": 2.2, "plasma_energy_by_axis_eV": {"a": 2.6, "c": 1.1}, "root_mean_square_fermi_speed_1e6_m_per_s": 0.28, "states_of_both_spins_at_fermi_level_per_eV_per_atom": 0.42, "electron_phonon_coupling_lambda": 0.27, "transport_electron_phonon_coupling": 0.33, "phonon_energy_below_which_half_of_the_transport_coupling_lies_meV": 10, "phonon_energy_below_which_half_of_the_resistivity_at_77K_lies_meV": 7.2}, "measured": ["The measured resistivity is 120 μΩ cm, in the basal plane, at room temperature, by a four-probe measurement, on a single crystal (Sato, 1993).", "A measured resistivity includes scattering by defects, and in a magnet by spins.", "Measured: resistivity 244 μΩ cm (polycrystal, 298 K, conductivity, pressed pellet)."], "ground_state": {"method": "r²SCAN", "program": "dft", "energy_above_hull_meV_per_atom": 3, "magnetic_order": "none"}, "notes_on_the_results": {"notes": ["In μΩ cm, the resistivity is 1207 times the transport coupling, λ_tr, over the square of the plasma energy in eV, times 0.97 for how fully 300 K excites the phonons, and times 0.98 for the rest: the current favours the states that scatter least, and the bands change within kT of the Fermi level. The rise with temperature and the value at 77 K are by Ziman's formula, which at 77 K lay 10 to 80% above the full Boltzmann equation in our tests.", "The wire is a square one along a, the best of three directions at right angles, whose walls scatter every electron diffusely. Wires in other directions may differ: in our two tests on cubic metals, they gave up to 7% more in NiAl, and about twice as much in ReO₃.", "The mean free path isn't scaled to the converged plasma energy, and its convergence with the mesh for the Fermi surface wasn't checked. With an eighth of the points on the mesh for the Fermi surface, the resistivity comes out 2% lower, and changes by up to 2% along single directions, and the wire's differs by 1%. The full mesh's density of states is within 3% of the converged one. The phonons' own mesh wasn't refined. At q = (0.5, 0, 0), q = (0.5, 0, 0.5), q = (0.5, 0.5, 0) and q = (0.5, 0.5, 0.5) in the reciprocal axes of the cell that is given, where a distortion would double the primitive cell, the phonons are merely interpolated, so an instability there could be missed."]}, "run_times": {"this_property": ["r²SCAN single point, 2 runs (8 atoms): 6 s (72 k-points) and 14 s (648 k-points) on 4 vCPUs.", "r²SCAN relaxation (8 atoms, 256 k-points, 2 steps): 13 s on 4 vCPUs (Intel Xeon).", "r²SCAN DFPT electron–phonon coupling with its ground state, Boltzmann resistivity and Eliashberg equations (8 atoms, 486 k-points, 18-point q-mesh, 9,216-point fine k- and q-mesh): 32 min on 60 vCPUs (AMD EPYC).", "Together these used 32 vCPU-hours."]}}